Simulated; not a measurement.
{"formula": "Rb3Ca2MgCl9", "space_group": "P-3m1", "property": "Bader charges", "method": {"name": "r²SCAN+rVV10, with Bader's analysis of the density", "program": "our DFT code", "known_error": "In our tests on over 100 crystals, our DFT code's and VASP's mean charges of an element differed by 0.01 e in the median, and by about 0.3 e at most, in perchlorates, where our DFT code's match a calculation with all the electrons."}, "notes": ["A Bader charge is not an oxidation state: in a salt it's usually smaller, and in an alloy it also counts how the atoms share the space.", "Our own script averages the atoms' charges, and gives any maximum of the density on a bond between two like atoms of a non-metal or metalloid to those atoms.", "The remaining notes are on the crystal's structure and ground state.", "The gap of a halide in r²SCAN+rVV10 is typically 25 to 35% too narrow, by our tests."], "values": {"mean_charges_e": {"Rb": 0.89, "Ca": 1.58, "Mg": 1.75, "Cl": -0.84}, "mean_basin_volumes_Å3": {"Rb": 29.9, "Ca": 12.4, "Mg": 5.4, "Cl": 33.6}}, "structure": {"cell": {"a": 7.355, "c": 9.021}, "sites": [["Rb", "1a", 0, 0, 0], ["Rb", "2d", "1/3", "2/3", 0.3328], ["Ca", "2d", "1/3", "2/3", 0.8228], ["Mg", "1b", 0, 0, 0.5], ["Cl", "3e", 0.5, 0, 0], ["Cl", "6i", 0.1595, 0.8405, 0.6579]], "relaxed_in": "r²SCAN+rVV10", "starting_structure": "a calculated one from the Alexandria database"}, "ground_state": {"method": "r²SCAN+rVV10", "program": "our DFT code", "energy_above_hull_meV_per_atom": 12, "magnetic_order": "none"}, "run_times": {"this_property": ["Our DFT code, r²SCAN+rVV10 single point with Bader charges (15 atoms, 100 k-points): 49 s on 4 vCPUs (Intel Xeon)."]}}